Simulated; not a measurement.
{"formula": "Ag3SbS4", "space_group": "I-42m", "property": "phonon spectrum", "method": {"name": "harmonic phonons by finite displacements in r²SCAN", "program": "The DFT code for the forces and phonopy 4.13 for the interpolation, with our own scripts for the force constants and sums", "known_error": "In our tests of r²SCAN on insulators without moments, the highest optical frequency at Γ, without any longitudinal shift, was typically 1.3% from the measured one (91 crystals) and the entropy at 298 K 1.2% (62), with nine in ten within about 6 and 4%, but one soft polar mode was 30% too low."}, "notes": ["The force constants are from frozen waves at 4 distinct wavevectors, on a superlattice that is at least 11 Å across.", "The LO–TO splitting is from Born charges and ε∞ found by perturbation theory with r²SCAN.", "The optical frequencies at Γ are without the shift of the longitudinal modes.", "The sums over the modes are given whether or not the crystal survives to each temperature, and leave out anharmonicity and thermal expansion.", "An instability between the calculated wavevectors could be missed, as could a weak one to a uniform strain.", "The Debye temperature is that of a Debye spectrum with the same mean frequency, and can lie far from the usual one, which rests on the sound waves.", "The dispersion's lines are in the reciprocal axes of the conventional cell, and run from Γ up to the wave that doubles the primitive cell. A point with * is interpolated, which is least sure for the lowest branches, and can make a real mode imaginary. At ζ = 0 the longitudinal modes have their shift for that direction.", "Wavevectors q are in the reciprocal axes of the conventional cell.", "The values leave out spin–orbit coupling.", "The remaining notes are on the crystal's structure and ground state.", "r²SCAN puts Cu's and Ag's filled d levels too high, so such a compound's gap is typically 0.6 to 1.1 eV too narrow, and can close."], "values": {"has_imaginary_modes": false, "highest_frequency_cm-1": 360, "optical_frequencies_at_gamma_cm-1": [16, 16, 41, 55, 57, 57, 106, 106, 116, 197, 201, 201, 211, 211, 222, 232, 254, 322, 334, 334, 338], "highest_longitudinal_frequency_at_gamma_cm-1": 355, "frequencies_at_zone_boundary_cm-1": {"q = (1/2, 0, 1/2)": [21, 24, 31, 38, 39, 54, 61, 61, 86, 101, 104, 113, 175, 206, 210, 219, 224, 226, 233, 235, 320, 336, 342, 352], "q = (1/2, 1/2, 0)": [21, 31, 32, 33, 34, 42, 51, 56, 85, 106, 113, 114, 190, 196, 200, 202, 211, 228, 245, 248, 324, 338, 340, 344], "q = (0, 0, 1)": [23, 24, 24, 30, 30, 49, 55, 55, 86, 100, 112, 112, 201, 202, 202, 211, 211, 228, 232, 244, 320, 336, 336, 360]}, "dispersion_cm-1": {"(ζ, 0, 0)": {"ζ = 0": [0, 0, 0, 16, 16, 41, 55, 57, 58, 106, 109, 116, 197, 201, 210, 211, 214, 222, 232, 254, 322, 334, 338, 351], "ζ = 1/4*": [17, 22, 27, 27, 38, 48, 56, 58, 59, 105, 107, 116, 184, 204, 211, 215, 217, 223, 231, 249, 321, 336, 337, 352], "ζ = 1/2*": [18, 30, 33, 35, 38, 55, 56, 65, 82, 103, 104, 112, 175, 207, 210, 220, 222, 227, 231, 236, 320, 336, 343, 351], "ζ = 3/4*": [22, 27, 31, 31, 35, 51, 56, 61, 86, 103, 109, 110, 183, 205, 209, 217, 217, 226, 232, 240, 319, 336, 342, 354], "ζ = 1": [23, 24, 24, 30, 30, 49, 55, 55, 86, 100, 112, 112, 201, 202, 202, 211, 211, 228, 232, 244, 320, 336, 336, 360]}, "(ζ, ζ, 0)": {"ζ = 0": [0, 0, 0, 16, 16, 41, 55, 57, 58, 106, 109, 116, 197, 201, 210, 211, 214, 222, 232, 254, 322, 334, 338, 351], "ζ = 1/8*": [15, 18, 20, 23, 36, 40, 55, 56, 59, 106, 107, 116, 190, 201, 209, 214, 218, 221, 231, 252, 322, 335, 338, 352], "ζ = 1/4*": [19, 26, 30, 34, 38, 50, 51, 61, 70, 100, 110, 116, 185, 198, 205, 216, 218, 225, 233, 249, 322, 337, 337, 351], "ζ = 3/8*": [23, 28, 32, 36, 37, 44, 52, 59, 82, 101, 113, 115, 189, 193, 200, 211, 212, 228, 241, 248, 323, 338, 338, 348], "ζ = 1/2": [21, 31, 32, 33, 34, 42, 51, 56, 85, 106, 113, 114, 190, 196, 200, 202, 211, 228, 245, 248, 324, 338, 340, 344]}, "(0, 0, ζ)": {"ζ = 0": [0, 0, 0, 16, 16, 41, 55, 57, 57, 106, 106, 119, 201, 201, 204, 211, 211, 222, 232, 254, 322, 334, 334, 355], "ζ = 1/4*": [12, 12, 18, 18, 26, 39, 55, 57, 57, 107, 107, 118, 201, 201, 203, 211, 211, 223, 231, 253, 322, 335, 335, 356], "ζ = 1/2*": [20, 20, 22, 22, 33, 45, 56, 56, 60, 109, 109, 114, 202, 202, 202, 211, 211, 226, 230, 250, 321, 335, 335, 358], "ζ = 3/4*": [23, 23, 26, 28, 28, 49, 55, 55, 75, 107, 111, 111, 201, 202, 202, 211, 211, 229, 230, 246, 320, 335, 335, 359], "ζ = 1": [23, 24, 24, 30, 30, 49, 55, 55, 86, 100, 112, 112, 201, 202, 202, 211, 211, 228, 232, 244, 320, 336, 336, 360]}}, "density_of_states": {"bin_width_cm-1": 20, "percent_of_modes": [1, 20, 11, 3, 3, 12, 0, 0, 1, 5, 13, 10, 4, 0, 0, 1, 9, 6]}, "mean_frequency_cm-1": 158, "mean_frequency_by_element_cm-1": {"Ag": 64, "Sb": 150, "S": 230}, "debye_temperature_of_the_mean_frequency_K": 303, "widest_gap_cm-1": 65, "branch_groups": [{"branches": 9, "range_cm-1": [0, 87], "kinetic_energy_percent": {"Ag": 80, "S": 11}}, {"branches": 3, "range_cm-1": [99, 119], "kinetic_energy_percent": {"Sb": 45, "Ag": 39, "S": 16}}, {"branches": 8, "range_cm-1": [175, 254], "kinetic_energy_percent": {"S": 90}}, {"branches": 1, "range_cm-1": [319, 324], "kinetic_energy_percent": {"S": 99}}, {"branches": 3, "range_cm-1": [334, 360], "kinetic_energy_percent": {"S": 77, "Sb": 23}}], "zero_point_energy_meV_per_atom": 29.4, "vibrational_free_energy_meV_per_atom": {"50 K": 27, "100 K": 20, "200 K": -7, "298 K": -44, "600 K": -202, "1000 K": -469}, "vibrational_entropy_J_per_K_mol_atoms": {"50 K": 9.5, "100 K": 18.7, "200 K": 32.0, "298 K": 41.0, "600 K": 57.8, "1000 K": 70.4}, "isochoric_heat_capacity_J_per_K_mol_atoms": {"50 K": 10.3, "100 K": 16.3, "200 K": 21.7, "298 K": 23.3, "600 K": 24.5, "1000 K": 24.8}, "isochoric_specific_heat_at_298_K_J_per_g_K": 0.325, "mean_on_site_force_constant_N_per_m": {"Ag": 42, "Sb": 249, "S": 114}, "rms_displacement_along_one_axis_at_298_K_Å": {"Ag": 0.22, "Sb": 0.114, "S": 0.157}, "rms_displacement_along_one_axis_at_0_K_Å": {"Ag": 0.061, "Sb": 0.04, "S": 0.059}, "rms_displacement_by_axis_at_298_K_Å": {"Ag": {"c": 0.209, "perpendicular to c": 0.226}, "Sb": {"c": 0.115, "perpendicular to c": 0.114}, "S": {"c": 0.158, "perpendicular to c": 0.156}}}, "structure": {"cell": {"a": 5.813, "c": 11.484}, "sites": [["Ag", "2a", 0, 0, 0], ["Ag", "4d", 0, 0.5, 0.25], ["Sb", "2b", 0, 0, 0.5], ["S", "8i", 0.2356, 0.2356, 0.3796]], "relaxed_in": "r²SCAN", "starting_structure": "a calculated one from the Open Quantum Materials Database"}, "ground_state": {"method": "r²SCAN", "program": "dft", "energy_above_hull_meV_per_atom": 14, "magnetic_order": "none"}, "notes_on_the_results": {"notes": ["The zone's boundary is listed only where a wave doubles the cell. The softest mode there has 85% of its kinetic energy on Ag and 14% on S. Ag moves furthest."]}, "run_times": {"this_property": ["r²SCAN single point (8 atoms, 256 k-points): 20 s on 4 vCPUs (AMD EPYC).", "r²SCAN single point, 34 runs: from 10 s (8 atoms, 256 k-points) to 34 s (16 atoms, 128 k-points) on 16 vCPUs (AMD EPYC), summing to 13 min.", "r²SCAN DFPT permittivity and Born charges with their ground state (8 atoms, 200 k-points, further k-points of its own for the field's response): 26 s on 16 vCPUs (AMD EPYC).", "phonopy, phonon spectrum and thermal properties from given force constants (8 atoms): 2 s on 4 vCPUs (AMD EPYC).", "phonopy, phonon density of states from given force constants (8 atoms): 2 s on 4 vCPUs (AMD EPYC).", "phonopy, phonon dispersion from given force constants (8 atoms): 2 s on 4 vCPUs (AMD EPYC).", "Together these used 3.7 vCPU-hours."]}}